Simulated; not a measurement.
{"formula": "InRhI6", "space_group": "C2", "property": "refractive index and optical absorption", "method": {"name": "r²SCAN with spin–orbit coupling, by independent particles, with the shift that would give HSE06's gap without the coupling, and without excitons, local fields or phonons", "program": "dft", "known_error": "In our tests it missed 15 measured gaps of compounds of Tl, Pb or Bi by 0.4 eV on average, mostly too low, and eight refractive indices were 4% too high."}, "notes": ["Each transition is smeared by 0.1 eV, which limits how well an onset is placed.", "Local fields would lower the index and the absorption most for light polarised perpendicular to its layers. In our tests on four layered semiconductors, that index less the one within the layers was 0.2 to 0.6 too high, so a large birefringence may be half the real one, and a small one many times too small or of the wrong sign.", "The onsets share the error of HSE06's gap. In our tests on 13 compounds of Ru, Rh or Os without moments, to which it gave under 2.3 eV, HSE06's gap was always wider than the measured one, by 0.35 eV on average.", "The remaining notes are on the crystal's structure and ground state.", "In our tests on compounds of Rh, Ir, Pd, Pt or Au with oxygen or a halogen, the gap in r²SCAN+rVV10 was typically 30 to 50% narrower than HSE06's, which may itself be too wide.", "With spin–orbit coupling a gap in r²SCAN+rVV10 is usually too narrow, so it needn't be nearer the real one than the gap without."], "structure": {"cell": {"a": 7.084, "b": 12.219, "c": 7.026, "beta": 108.83}, "sites": [["In", "2a", 0, 0, 0], ["Rh", "2a", 0, 0.6662, 0], ["I", "4c", 0.2258, 0.8206, 0.2411], ["I", "4c", 0.2311, 0.5132, 0.239], ["I", "4c", 0.2319, 0.6653, 0.7647]], "relaxed_in": "r²SCAN+rVV10", "starting_structure": "a guess, made by putting other elements into another crystal's structure, and relaxing or resizing it with learned potentials"}, "values": {"refractive_index_at_long_wavelengths": 2.54, "electronic_permittivity": 6.47, "refractive_index_at_589_nm": 3.14, "refractive_index_at_589_nm_by_polarisation": {"at 30° from c": 3.0, "at 11° from a": 3.2, "along b": 3.21}, "birefringence_at_long_wavelengths": 0.098, "birefringence_at_589_nm": 0.208, "abbe_number": null, "onset_of_direct_absorption_at_1_per_μm_eV": 2.21, "onset_above_band_gap_eV": 0.23, "onset_of_direct_absorption_at_10_per_μm_eV": 2.28, "direct_absorption_at_589_nm_per_μm": 0, "efficiency_of_an_ideal_solar_cell_0.5_μm_thick_by_direct_absorption_percent": 16.0}, "ground_state": {"method": "r²SCAN+rVV10", "program": "dft", "energy_above_hull_meV_per_atom": 3, "magnetic_order": "none"}, "notes_on_the_results": {"notes": ["Every transition is moved up by 0.76 eV, which without the coupling would make the least direct gap 2.34 eV, as in HSE06. The coupling narrows r²SCAN's least direct gap by 0.13 eV, to 1.46 eV, which the shift makes 2.21 eV. It narrows r²SCAN's band gap by 0.14 eV, and the same change turns the 2.12 eV in HSE06 into 1.99 eV.", "Up to 9 eV, the mean ε₂, smoothed by 0.1 eV, has peaks of 5.6 at 3.2 eV, 5.9 at 4.7 eV and 5.7 at 6.9 eV.", "The mean index rises by 0.2259 from 656 to 486 nm, for an Abbe number of 9.5, which doesn't count, since the crystal absorbs at or near those wavelengths.", "Sunlight (AM1.5G) offers 14.9 mA/cm² above the band gap of 1.99 eV, of which a film 500 nm thick on a mirror, with no reflection at its front, absorbs 10.4 by direct transitions. With only the radiative loss of a perfect absorber with that gap, a film's efficiency would be 16.0%.", "Without the coupling, by the same functional and shift, absorption would reach 1 per μm at 2.36 eV, which is 0.24 eV above its band gap of 2.12 eV; the index at 589 nm would be 2.90; a film's efficiency would be 13.3%.", "HSE06's own gap with the coupling is 1.81 eV, where this spectrum takes 1.99."]}, "run_times": {"this_property": ["r²SCAN single point, 2 runs (8 atoms): 7 s (36 k-points) and 18 s (135 k-points) on 4 vCPUs (AMD EPYC).", "r²SCAN single point with band energies, 2 runs (8 atoms, 36 k-points): 16 s (bands at 47 k-points) and 19 s (bands at 66 k-points) on 4 vCPUs (AMD EPYC).", "HSE06 single point with band energies (8 atoms, 4×4×4 k-mesh, bands at 4 k-points): 21 s on 16 vCPUs (AMD EPYC).", "r²SCAN+SOC single point with band energies (8 atoms, 36 k-points, with a search for the band edges over many further k-points): 19 s on 16 vCPUs (Intel Xeon).", "r²SCAN+SOC single point with independent-particle optics (8 atoms, 36 k-points, 972-point k-mesh for the optics, 242 bands): 8.9 min on 16 vCPUs (Intel Xeon).", "r²SCAN single point with independent-particle optics (8 atoms, 36 k-points, 972-point k-mesh for the optics, 121 bands): 2.3 min on 16 vCPUs (Intel Xeon).", "r²SCAN single point with independent-particle optics (8 atoms, 4×4×4 k-mesh, 121 bands, k·p interpolation between the k-points): 53 s on 4 vCPUs (AMD EPYC).", "Together these used 3.3 vCPU-hours."]}}